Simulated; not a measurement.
{"step": "CH2NH2* → CHNH2* + H*", "face": "tetragonal MoSi₂(112)", "about": "Part of a network of reactions for the thermal atomic layer deposition of MoSi2 on itself. The slab was cut from the crystal at rev-vdW-DF2's lattice (a = 3.215, c = 7.867 Å), and is 8.3 Å thick, with its lowest 57% of atoms held and Si outermost. In rev-vdW-DF2 it had the lowest surface energy of 19 endings of 9 low-index faces that aren't polar, each in its smallest cell, at chemical potentials midway between those of the film's equilibria with its two neighbouring solids. In rev-vdW-DF2's tests of this slab with Cl, CO and an adatom, a finer k-mesh than the energies' moved an energy of adsorption by up to 0.02 eV (1.8%), a wider cell (where the site was the same) by 0.03 eV (2.3%), and more held layers by 0.09 eV (7.4%), where the percentages are of those energies' mean size. Its outer atoms shift off their symmetric places, in patterns that lie within 0.02 eV a cell of one another. The film is taken to be this form of the crystal, though it may grow in another, or be amorphous.", "method": "Plane-wave PAW DFT in our DFT code. rev-vdW-DF2 made the structures and vibrations, from starts that learned potentials proposed, and r²SCAN+rVV10, optB88-vdW and RPBE are single points on those structures. optB88-vdW is close kin to rev-vdW-DF2, so their agreement shows little, and RPBE has no dispersion, so it binds large fragments too weakly. A star marks what is adsorbed. Each fragment is alone in its cell on a clean face, where a film that grows is crowded and rough. Energies are electronic, with no zero-point energy unless they say so. The slab is Mo24Si60, with its lowest 48 atoms held, in a cell of 1.24 nm² by 25 Å, with a dipole correction. Its k-mesh is 2×2 shifted for structures and 3×3 for energies, which are extrapolated from a Gaussian smearing of 0.2 eV. Each energy had a search for lower electronic states. rev-vdW-DF2's also tested for a magnet, and the other methods have spin only where it found one. Wavenumbers are with the slab held still, so by the reduced mass the stretch of a bond to one of its atoms is too low, by up to about half where that atom is much the lighter. Reactants and products are each at their lowest found, and apart, from runs that aren't among those timed here. Atoms count as bonded within 1.22 times the sum of their covalent radii plus 0.1 Å, and hollows of different stacking aren't told apart.", "search": "The learned potential PET-MAD began 18 scans and 40 guesses with the bonds half made, and refined the lowest, which it also tried at 24 other places. Another learned potential climbed from 32 copies of the lowest tops. DFT tried 4 of the lowest paths, and a lower one may exist. Moves between sites and conformers are taken to be faster than the step. One calculator jumped between all these structures, which is the likely cause of any warning on its trajectory's energy.", "known_errors": ["Against 15 barriers of small molecules on Ru, Rh, Ir and NiAl, derived from measurements (three are those of functionals that match molecular beams, one of them RPBE), the mean absolute error was 0.41 eV (46% of the mean size) in rev-vdW-DF2, 0.50 (55%) in r²SCAN+rVV10, 0.35 (39%) in optB88-vdW and 0.16 (18%) in RPBE. On average rev-vdW-DF2 put the 7 from the gas 0.56 eV (77%) too low, the 5 splittings on the surface 0.29 eV (31%) too low and the 3 recombinations 0.28 eV (22%) too high. In rev-vdW-DF2, 29 differences between them of over 0.2 eV (0.87 on average) were 58% off, and 86% had the right sign. So rev-vdW-DF2 missed our pass mark (0.2 eV and 25%, with differences under 50% off and 85% right in sign). RPBE met it. Trends between faces are barely tested. No measured case had a halogen, a precursor or a large ligand, or was on Mo or a silicide.", "A random 162 steps were searched again on PET-MAD alone, about three times as hard and from another seed. In rev-vdW-DF2 its top was over 0.1 eV lower (about 14% of a typical barrier) in 24, and that much higher in 11. Only 10 of the lower ones were converged saddles that lead to the products, and those were at most 0.5 eV lower.", "As a test of the program alone, VASP made r²SCAN+rVV10 single points on the same structures for 1099 steps of smaller fragments without spin. Its barriers differed from our DFT code's by a mean 0.004 eV (0.6% of their mean size), and by at most 0.03."], "outcome": "The top is a saddle that was converged on DFT's forces, with a negative curvature along its mode. DFT relaxations from its two sides gave the structures before and after it. Those could stop at 0.05 eV/Å, so either may be a shelf and no true minimum.", "top_above_the_reactants_eV": {"rev-vdW-DF2": 1.43, "r²SCAN+rVV10": 1.51, "optB88-vdW": 1.5, "RPBE": 1.67, "range": "0.24 eV, 16% of their mean size (0.08 eV without RPBE)"}, "reaction_energy_eV": {"rev-vdW-DF2": 0.31, "r²SCAN+rVV10": 0.3, "optB88-vdW": 0.3, "RPBE": 0.39, "range": "0.09 eV, 28% of their mean size (0.01 eV without RPBE)", "signs": "agree"}, "rates": {"about": "By transition-state theory, at kT/h over the highest in free energy of the top and the two sides, with no tunnelling, diffusion or count of equivalent paths. Where two fragments meet, a constant is per site, and is to be multiplied by both coverages. The adsorbate's atoms vibrate harmonically on a rigid slab, with imaginary modes and those under 50 cm⁻¹ raised to that, which understates the entropy of what is loosely bound.", "°C": [200, 300, 400], "forward": {"rev-vdW-DF2_zero_point_change_to_the_top_eV": -0.16, "rev-vdW-DF2_prefactor_over_the_top_at_300_°C_per_s": "2.4e+12", "log10_rate_constant_per_s": {"rev-vdW-DF2": [-1.2, 1.2, 2.9], "r²SCAN+rVV10": [-2.0, 0.5, 2.3], "optB88-vdW": [-1.9, 0.6, 2.4], "RPBE": [-3.8, -0.9, 1.1], "range": [2.6, 2.1, 1.8], "range_without_RPBE": [0.8, 0.7, 0.6]}}, "backward": {"rev-vdW-DF2_zero_point_change_to_the_top_eV": -0.02, "rev-vdW-DF2_prefactor_over_the_top_at_300_°C_per_s": "2.4e+12", "log10_rate_constant_per_s": {"rev-vdW-DF2": [0.6, 2.7, 4.1], "r²SCAN+rVV10": [-0.3, 1.9, 3.4], "optB88-vdW": [-0.2, 2.0, 3.5], "RPBE": [-1.1, 1.3, 2.9], "range": [1.7, 1.4, 1.2], "range_without_RPBE": [0.9, 0.8, 0.7]}}}, "in_rev-vdW-DF2": {"apart": {"CH2NH2*": "C to 1 Si; N to 1 Si", "CHNH2*": "C to 2 Si", "H*": "H to 1 Si"}, "along_the_path": {"before": {"eV_against_the_top_on_the_structures_mesh": -1.15, "parting_C1–H2_Å": 1.1, "bonded": "C to 1 Si; N to 1 Si"}, "top": {"eV_against_the_top_on_the_structures_mesh": 0.0, "parting_C1–H2_Å": 1.61, "bonded": "C to 1 Mo and 1 Si; H to 1 Mo and 1 Si; N to 1 Si"}, "after": {"eV_against_the_top_on_the_structures_mesh": -0.4, "parting_C1–H2_Å": 2.62, "bonded": "C to 1 Mo and 1 Si; H to 1 Mo and 1 Si; N to 1 Si"}}, "at_the_top": {"bonds_to_the_slab_Å": {"C1–Si(s)": [1.88], "C1–Mo(s)": [2.37], "H2–Mo(s)": [1.82], "H2–Si(s)": [1.85], "N4–Si(s)": [1.98]}, "own_bonds_Å": {"C1–H3": 1.1, "C1–N4": 1.5, "N4–H5": 1.03, "N4–H6": 1.03}, "bader_charge_e": -1.17, "bader_charges_e": {"C1": -0.62, "H2": -0.17, "H3": 0.04, "N4": -1.19, "H5": 0.39, "H6": 0.38}, "work_function_eV": {"clean": 4.58, "with_it": 3.91}, "d_band_centre_of_the_bonded_atoms_when_clean_eV": -0.28, "largest_move_of_a_slab_atom_Å": 0.73, "wavenumbers_cm-1": "839i 185 264 368 436 554 592 691 929 952 1043 1131 1242 1476 1544 2912 3265 3339", "structure_Å": "C1 0.00 0.00 0.82; H2 -1.60 -0.06 0.60; H3 -0.21 -0.82 1.52; N4 0.21 1.29 1.55; H5 1.10 1.33 2.07; H6 -0.56 1.47 2.20; Mo(s) -1.28 0.44 -1.12; Si(s) 1.31 -0.49 -0.44; Si(s) -3.08 -1.10 0.23; Si(s) 0.10 2.52 -0.01"}}, "doubts": ["Some of these results are doubtful; see the notes after them."], "notes_on_the_results": {"doubts": ["CHNH2* moves distant atoms of the slab by up to 0.43 Å, so its energy may include a change of the face itself."]}, "run_times": ["a search for a fragment's poses with the learned potential PET-MAD (90 atoms): 203 s on 16 vCPUs (AMD EPYC).", "a search for a step's saddles with the learned potential PET-MAD (90 atoms): 1,411 s on 16 vCPUs (AMD EPYC).", "rev-vdW-DF2 search for a saddle and its ends in our DFT code, with the learned potential PET-MAD choosing the steps, 2 runs (90 atoms): 168 to 1,309 s each on 16 vCPUs (AMD EPYC).", "rev-vdW-DF2 relaxation of a slab in our DFT code (84 atoms): 23 s on 16 vCPUs (AMD EPYC).", "rev-vdW-DF2 single point on a slab in our DFT code, with a search for lower electronic states, 3 runs (84 to 90 atoms): 16 to 264 s each on 16 vCPUs (AMD EPYC).", "r²SCAN+rVV10 single point on a slab in our DFT code, with a search for lower electronic states, 2 runs (84 to 90 atoms): 92 to 177 s each on 16 vCPUs (AMD EPYC).", "optB88-vdW single point on a slab in our DFT code, with a search for lower electronic states, 2 runs (84 to 90 atoms): 29 to 62 s each on 16 vCPUs (AMD EPYC).", "RPBE single point on a slab in our DFT code, with a search for lower electronic states, 2 runs (84 to 90 atoms): 41 s each on 16 vCPUs (AMD EPYC).", "searches for saddles and their ends with a learned potential, and not DFT (90 atoms): 30 s on one shared H100.", "rev-vdW-DF2 force constants of an adsorbate by finite differences in our DFT code (90 atoms): 473 s on 16 vCPUs (AMD EPYC)."]}